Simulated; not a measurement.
{"formula": "PbSe", "space_group": "Fm-3m", "property": "phonon spectrum", "method": {"name": "harmonic phonons by finite displacements in r²SCAN+rVV10", "program": "The DFT code for the forces and phonopy 4.13 for the interpolation, with our own scripts for the force constants and sums", "known_error": "In our tests of r²SCAN on insulators without moments, the highest optical frequency at Γ, without any longitudinal shift, was typically 1.3% from the measured one (91 crystals) and the entropy at 298 K 1.2% (62), with nine in ten within about 6 and 4%, but one soft polar mode was 30% too low."}, "notes": ["The force constants are from frozen waves at 11 distinct wavevectors, on a superlattice that is at least 21 Å across.", "The LO–TO splitting is from Born charges and ε∞ found by perturbation theory with r²SCAN.", "The optical frequencies at Γ are without the shift of the longitudinal modes.", "The sums over the modes are given whether or not the crystal survives to each temperature, and leave out anharmonicity and thermal expansion.", "An instability between the calculated wavevectors could be missed, as could a weak one to a uniform strain.", "The Debye temperature is that of a Debye spectrum with the same mean frequency, and can lie far from the usual one, which rests on the sound waves.", "The dispersion's lines are in the reciprocal axes of the conventional cell, and run from Γ up to the wave that doubles the primitive cell. A point with * is interpolated, which is least sure for the lowest branches, and can make a real mode imaginary. At ζ = 0 the longitudinal modes have their shift for that direction.", "The vibrations are calculated without spin–orbit coupling, which can shift them with such heavy atoms.", "The remaining notes are on the crystal's structure and ground state.", "Without spin–orbit coupling, the gap in r²SCAN+rVV10 of a compound of Pb, Bi or Po can be far wider than the real one, as it is in PbTe and Bi₂Te₃.", "With spin–orbit coupling a gap in r²SCAN+rVV10 is usually too narrow, so it needn't be nearer the real one than the gap without."], "structure": {"cell": {"a": 6.14}, "sites": [["Pb", "4a", 0, 0, 0], ["Se", "4b", 0.5, 0.5, 0.5]], "relaxed_in": "r²SCAN+rVV10", "starting_structure": "a measured one from the Crystallography Open Database"}, "values": {"has_imaginary_modes": false, "highest_frequency_cm-1": 156, "optical_frequencies_at_gamma_cm-1": [44, 44, 44], "highest_longitudinal_frequency_at_gamma_cm-1": 148, "frequencies_at_zone_boundary_cm-1": {"X": [34, 34, 50, 70, 70, 81], "L": [53, 53, 102, 126, 126, 147]}, "dispersion_cm-1": {"(ζ, 0, 0)": {"ζ = 0": [0, 0, 0, 44, 44, 148], "ζ = 1/4*": [16, 16, 50, 56, 56, 156], "ζ = 1/2": [29, 29, 68, 68, 77, 136], "ζ = 3/4*": [35, 35, 66, 71, 71, 109], "ζ = 1": [34, 34, 50, 70, 70, 81]}, "(ζ, ζ, 0)": {"ζ = 0": [0, 0, 0, 44, 44, 148], "ζ = 1/4": [24, 35, 59, 68, 103, 152], "ζ = 1/2": [42, 50, 79, 89, 122, 141], "ζ = 3/4": [44, 49, 66, 82, 103, 123], "ζ = 1": [34, 34, 50, 70, 70, 81]}, "(ζ, ζ, ζ)": {"ζ = 0": [0, 0, 0, 44, 44, 148], "ζ = 1/8*": [22, 22, 36, 71, 71, 149], "ζ = 1/4*": [37, 37, 68, 106, 106, 154], "ζ = 3/8*": [49, 49, 90, 122, 122, 154], "ζ = 1/2": [53, 53, 102, 126, 126, 147]}}, "density_of_states": {"bin_width_cm-1": 10, "percent_of_modes": [0, 0, 2, 7, 21, 5, 4, 11, 11, 6, 6, 8, 7, 6, 5, 2]}, "mean_frequency_cm-1": 82, "mean_frequency_by_element_cm-1": {"Pb": 57, "Se": 107}, "debye_temperature_of_the_mean_frequency_K": 158, "widest_gap_cm-1": 0, "zero_point_energy_meV_per_atom": 15.3, "vibrational_free_energy_meV_per_atom": {"50 K": 13, "100 K": 3, "200 K": -32, "298 K": -79, "600 K": -268, "1000 K": -579}, "vibrational_entropy_J_per_K_mol_atoms": {"50 K": 11.6, "100 K": 25.0, "200 K": 41.1, "298 K": 50.8, "600 K": 68.1, "1000 K": 80.8}, "isochoric_heat_capacity_J_per_K_mol_atoms": {"50 K": 16.0, "100 K": 21.9, "200 K": 24.1, "298 K": 24.6, "600 K": 24.8, "1000 K": 24.9}, "isochoric_specific_heat_at_298_K_J_per_g_K": 0.172, "mean_on_site_force_constant_N_per_m": {"Pb": 47, "Se": 57}, "rms_displacement_along_one_axis_at_298_K_Å": {"Pb": 0.127, "Se": 0.109}, "rms_displacement_along_one_axis_at_0_K_Å": {"Pb": 0.04, "Se": 0.047}}, "measured": ["The measured heat capacity is 25.1 J/(K·mol of atoms), at 298 K (quoted by the CRC Handbook of Chemistry and Physics, 2000).", "The measured standard entropy is 51.25 J/(K·mol of atoms), at 298 K (quoted by the CRC Handbook of Chemistry and Physics, 2000).", "A measured heat capacity is at constant pressure, and so tends to lie above one at constant volume. It also includes any share of the spins and of the conduction electrons.", "A measured entropy includes any share of the spins and of the conduction electrons, and what expansion adds, which a value at a fixed volume leaves out.", "Measured: Debye temperature 156 K (0 K).", "Measured: Debye temperature 138 K (cubic, single crystal).", "Measured: Debye temperature 141 K (rock-salt).", "Measured: heat capacity 50.3 J/(mol K) (NaCl type, 300 K).", "Measured: heat capacity 50.2 J/(mol K) (cubic, 298 K).", "Measured: standard entropy 24.2 cal/(mol K) (298 K).", "Measured: standard entropy 24.5 cal/(mol K), or 51.3 J/(K·mol of atoms) (NaCl type, 298 K).", "Measured: standard entropy 24.48 cal/(mol K), or 51.21 J/(K·mol of atoms) (clausthalite, 298 K).", "Measured: zone-centre LO phonon 133 cm⁻¹ (NaCl type, 300 K).", "Measured: zone-centre TO phonon 44 cm⁻¹ (300 K).", "Measured: zone-centre TO phonon 44 cm⁻¹ (NaCl type, 77 K)."], "ground_state": {"method": "r²SCAN+rVV10", "program": "dft", "energy_above_hull_meV_per_atom": 0, "magnetic_order": "none"}, "notes_on_the_results": {"notes": ["The zone's boundary is listed only where a wave doubles the cell. The softest mode there has 93% of its kinetic energy on Pb, and moves the atoms mostly across the wavevector. Pb moves furthest.", "The spectrum has no gap wider than 6 cm⁻¹.", "The remaining notes are on the crystal's structure and ground state.", "An estimate puts this formula's other structure higher. It rests on a stored DFT result in the DFT code's r²SCAN+rVV10."]}, "run_times": {"this_property": ["r²SCAN+rVV10 single point, 3 runs (2 atoms, 1,024 k-points): 4 to 64 s each on 4 vCPUs, summing to 1.9 min.", "r²SCAN+rVV10 single point, 14 runs: from 15 s (4 atoms, 512 k-points) to 2.2 min (16 atoms, 128 k-points) on 16 vCPUs, summing to 17 min.", "r²SCAN DFPT permittivity and Born charges with their ground state (2 atoms, 9×9×9 k-mesh, 12×12×12 k-mesh for the field's response in a reduced basis): 42 s on 4 vCPUs (Intel Xeon).", "phonopy, phonon spectrum and thermal properties from given force constants (2 atoms): 2 s on 4 vCPUs (AMD EPYC).", "phonopy, phonon density of states from given force constants (2 atoms): 2 s on 4 vCPUs (AMD EPYC).", "phonopy, phonon dispersion from given force constants (2 atoms): 2 s on 4 vCPUs (AMD EPYC).", "Together these used 4.7 vCPU-hours."]}}